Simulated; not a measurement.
{"formula": "Sr17Ta10S42", "space_group": "P1", "property": "orbital make-up of the electronic states", "method": {"name": "r²SCAN+rVV10, with Löwdin's projections of the states", "program": "our DFT code", "known_error": "In our tests on 61 crystals, our DFT code and VASP agreed within 0.05 eV on a centre and 1 point on a share nine times in ten, but another choice of orbitals often changes a share by 10 to 60% of itself, and typically moves a centre by 0.1 eV, or by 0.3 for an early metal's d and 0.7 for a metal's p."}, "notes": ["Our DFT code projects the states on free atoms' orbitals, made orthogonal by Löwdin's method, and our own script averages over energy, so counts and shares are approximate.", "A shell's centre is the mean energy of the middle 80% of its filled states, over all its element's atoms, and its marks are the means around their 10% and 90% points. Its count includes its share of the bonds, so a formally empty shell has one too.", "Energies are from the valence-band top, and states are counted down to −17 eV. A shell may have gaps between its marks, so its centre is a mean and needn't be a level. Weight in a distant band can pull a mark far out, and the centre too.", "The shares of the highest filled and the lowest empty state are means over any states that are degenerate with them. Those within 0.3 eV can differ, since a flatter band nearby can outweigh that state.", "The rest of the states lies in shells that aren't named, such as most elements' outer s, or in no orbital, as between the atoms. Most metals' empty p shells aren't projected on, so their neighbours' counts and shares take in part of that weight.", "The empty d shell of Sr is projected on for the shares, and not for the counts.", "The d shell of Sr is wide enough to take in part of the neighbours' states, so its weight in the filled states can be too high.", "These states are calculated without spin–orbit coupling, which would split Ta 5d.", "The remaining notes are on the crystal's structure and ground state.", "The gap in r²SCAN+rVV10 is typically 20 to 30% too narrow, by our tests."], "caution": "The crystal's structure or ground state is in some doubt; see the notes after the results.", "values": {"filled_shells": {"Ta 5d": {"electrons_per_atom": 3.6, "centre_eV": null, "lower_mark_eV": null, "upper_mark_eV": -1.7}, "S 3p": {"electrons_per_atom": 4.9, "centre_eV": -1.94, "lower_mark_eV": -3.5, "upper_mark_eV": -0.5}}, "shares_within_0.3_eV_of_the_valence_band_top_percent": {"S 3p": 93, "Sr 4d": 3, "Ta 5d": 2, "the rest": 2}, "shares_within_0.3_eV_of_the_conduction_band_bottom_percent": {"Ta 5d": 60, "S 3p": 22, "Sr 4d": 11, "the rest": 8}, "shares_of_the_highest_filled_state_percent": {"S 3p": 93, "Sr 4d": 3, "Ta 5d": 2, "the rest": 2}, "shares_of_the_lowest_empty_state_percent": {"Ta 5d": 63, "S 3p": 19, "Sr 4d": 11, "the rest": 7}}, "structure": {"cell": {"a": 12.15, "b": 12.211, "c": 12.19, "alpha": 96.24, "beta": 96.29, "gamma": 96.3}, "sites": [["Sr", "1a", 0, 0, 0], ["Sr", "1a", -0.0004, 0.1472, 0.3912], ["Sr", "1a", 0.0325, 0.6678, 0.8065], ["Sr", "1a", 0.2208, 0.6324, 0.1474], ["Sr", "1a", 0.2343, 0.7803, 0.5255], ["Sr", "1a", 0.3191, 0.4637, 0.7044], ["Sr", "1a", 0.3218, 0.3352, 0.3377], ["Sr", "1a", 0.3697, 0.0156, 0.1539], ["Sr", "1a", 0.5313, 0.4501, 0.0568], ["Sr", "1a", 0.5344, 0.0983, 0.8388], ["Sr", "1a", 0.5585, 0.966, 0.4731], ["Sr", "1a", 0.6568, 0.8088, 0.0425], ["Sr", "1a", 0.6701, 0.6832, 0.6856], ["Sr", "1a", 0.6832, 0.3239, 0.4737], ["Sr", "1a", 0.8537, 0.7736, 0.372], ["Sr", "1a", 0.8911, 0.4304, 0.1799], ["Sr", "1a", 0.903, 0.3027, 0.821], ["Ta", "1a", 0.1176, 0.8948, 0.2675], ["Ta", "1a", 0.1743, 0.2752, 0.9843], ["Ta", "1a", 0.2958, 0.0833, 0.4698], ["Ta", "1a", 0.3357, 0.773, 0.8271], ["Ta", "1a", 0.4965, 0.6135, 0.3268], ["Ta", "1a", 0.6178, 0.3962, 0.7715], ["Ta", "1a", 0.674, 0.1134, 0.1471], ["Ta", "1a", 0.8082, 0.5849, 0.959], ["Ta", "1a", 0.8375, 0.9521, 0.6503], ["Ta", "1a", 0.9941, 0.4512, 0.4861], ["S", "1a", 0.004, 0.2484, 0.0479], ["S", "1a", 0.071, 0.7131, 0.3112], ["S", "1a", 0.0779, 0.3857, 0.3385], ["S", "1a", 0.1146, 0.9682, 0.4746], ["S", "1a", 0.1212, 0.5705, 0.6052], ["S", "1a", 0.1462, 0.343, 0.8198], ["S", "1a", 0.1608, 0.85, 0.0857], ["S", "1a", 0.1893, 0.856, 0.7645], ["S", "1a", 0.1908, 0.1034, 0.2695], ["S", "1a", 0.2371, 0.1087, 0.9617], ["S", "1a", 0.2425, 0.2475, 0.5417], ["S", "1a", 0.2685, 0.6211, 0.9034], ["S", "1a", 0.2922, 0.4017, 0.1088], ["S", "1a", 0.3257, 0.8906, 0.3434], ["S", "1a", 0.3266, 0.5862, 0.3864], ["S", "1a", 0.3859, 0.0155, 0.6196], ["S", "1a", 0.4166, 0.7078, 0.6775], ["S", "1a", 0.4559, 0.8989, 0.9485], ["S", "1a", 0.4553, 0.3226, 0.8339], ["S", "1a", 0.4622, 0.1613, 0.3938], ["S", "1a", 0.4729, 0.6762, 0.1582], ["S", "1a", 0.5259, 0.1972, 0.0855], ["S", "1a", 0.5401, 0.4566, 0.608], ["S", "1a", 0.556, 0.4433, 0.3027], ["S", "1a", 0.6, 0.59, 0.8854], ["S", "1a", 0.6108, 0.9646, 0.2301], ["S", "1a", 0.6222, 0.7341, 0.4459], ["S", "1a", 0.6652, 0.9299, 0.7092], ["S", "1a", 0.6734, 0.2312, 0.6936], ["S", "1a", 0.733, 0.3788, 0.9629], ["S", "1a", 0.7484, 0.0477, 0.9941], ["S", "1a", 0.7638, 0.624, 0.1426], ["S", "1a", 0.7932, 0.2327, 0.2745], ["S", "1a", 0.8109, 0.5091, 0.7535], ["S", "1a", 0.8088, 0.011, 0.4791], ["S", "1a", 0.8422, 0.5265, 0.4177], ["S", "1a", 0.8482, 0.768, 0.916], ["S", "1a", 0.8972, 0.781, 0.6241], ["S", "1a", 0.9278, 0.3048, 0.5686], ["S", "1a", 0.9348, 0.9367, 0.2211], ["S", "1a", 0.9611, 0.0691, 0.7696], ["S", "1a", 0.9914, 0.5457, 1.0024]], "relaxed_in": "r²SCAN+rVV10", "starting_structure": "a calculated one from the Materials Project"}, "ground_state": {"method": "r²SCAN+rVV10", "program": "our DFT code", "energy_above_hull_meV_per_atom": 0, "magnetic_order": "none"}, "notes_on_the_results": {"notes": ["Part of Ta 5d lies far down, among the s bands, which pull its lower mark down to −9.3 eV, and can pull its centre too, which comes out at −3.13 eV, so neither is given as a value.", "The remaining notes are on the crystal's structure and ground state.", "Learned potentials relaxed some other structures of this formula and put them higher, and DFT didn't calculate them, so one may still be lower."]}, "run_times": {"this_property": ["Our DFT code, r²SCAN+rVV10 single point with density of states, 2 runs (69 atoms, 3×3×3 k-mesh, 5×5×5 k-mesh for the density of states): 20 to 58 min each on 16 vCPUs.", "Of these, the runs added for the analysis of the shells (methods run: r²SCAN+rVV10) used 15 vCPU-hours.", "Of these, the runs added for the analysis of the band edges (methods run: r²SCAN+rVV10) used 5.4 vCPU-hours.", "A calculation may also rest on runs that weren't added for it."]}}